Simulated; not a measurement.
{"formula": "AuSbI4", "space_group": "C2/c", "property": "relaxed structure and formation energy", "method": {"name": "r²SCAN+rVV10", "program": "our DFT code", "known_error": "On layered crystals in our tests, it missed measured formation enthalpies by 0.08 eV per atom and volumes by 1.9% on average. Its competing phases and elements may have used any of our builds. Put on one zero, their energies agreed within 0.13 meV per atom in nine of ten, but about one magnetic run in fifty ended in another state."}, "notes": ["A learned potential took the relaxation's first steps, and DFT finished it. No distortion of lower symmetry was looked for, except any that an order of spins or orbitals brings, so the crystal may be unstable against one.", "The values with spin–orbit coupling rest on a further run, with no atom moved. All the others leave it out. In our tests on six compounds, our DFT code and VASP differed by 0.01 eV per atom on average in the coupling's effect on the formation energy.", "The hull is built from a list of measured and predicted phases of these elements, in the same method. Most of those were relaxed by a learned potential and then loosely by DFT, which in a few left the potential's cell as it was.", "In our tests the cohesive energies of 22 transition metals missed by 0.4 eV per atom on average, and a compound carries its elements' errors in proportion.", "A label such as I1 counts that element's sites, in the structure's order.", "The formation energy is relative to fcc Au, rhombohedral Sb and solid I₂.", "Our list of phases has no other structure of this formula, so none was compared.", "In our tests on compounds of Rh, Ir, Pd, Pt or Au with oxygen or a halogen, the gap in r²SCAN+rVV10 was typically 30 to 50% narrower than HSE06's, which may itself be too wide.", "With spin–orbit coupling a gap in r²SCAN+rVV10 is usually too narrow, so it needn't be nearer the real one than the gap without."], "structure": {"cell": {"a": 7.059, "b": 20.969, "c": 7.397, "beta": 95.09}, "sites": [["Au", "4e", 0, 0.1538, 0.25], ["Sb", "4e", 0, 0.552, 0.25], ["I", "8f", 0.2497, 0.4494, 0.4392], ["I", "8f", 0.2286, 0.3435, 0.9583]], "relaxed_in": "r²SCAN+rVV10", "before_relaxation": {"source": "a calculated one from the Alexandria database", "space_group": "C2/c", "cell": {"a": 7.6, "b": 21.63, "c": 7.708, "beta": 94.36}, "sites": [["Au", "4e", 0, 0.1468, 0.25], ["Sb", "4e", 0, 0.5497, 0.25], ["I", "8f", 0.2282, 0.4502, 0.4417], ["I", "8f", 0.2292, 0.3479, 0.933]]}}, "values": {"formation_energy_eV_per_atom": -0.175, "energy_above_hull_meV_per_atom": 81, "cohesive_energy_eV_per_atom": 2.25, "band_gap_eV": 2.17, "gap_is_direct": false, "least_direct_gap_eV": 2.3, "density_g_per_cm3": 5.03, "volume_Å3_per_atom": 45.44, "magnetic_order": "none", "formation_energy_with_spin_orbit_eV_per_atom": -0.15, "band_gap_with_spin_orbit_eV": 1.86, "least_direct_gap_with_spin_orbit_eV": 1.91, "dimensions_of_bonding": 2, "is_polar": false, "nearest_neighbours_Å": {"Au–I": 2.56, "Sb–I": 3.02}, "neighbours": {"Au": "4 I (2 at 2.56 and 2 at 3.52 Å, the nearest two 177° apart) [AuI₄, with angles of 89, 93, 104 and 177°]", "Sb": "6 I (2 at 3.02, 2 at 3.04 and 2 at 3.06 Å) [SbI₆ octahedron, angles 87 to 94°]", "I1": "2 Sb at 3.02 and 3.04 Å (90° apart) and 1 Au at 3.52 Å", "I2": "1 Au at 2.56 Å and 1 Sb at 3.06 Å (Au–I–Sb 94°)"}, "lowest_mixture_of_other_formulas": [{"formula": "SbI3", "space_group": "R-3", "share_of_atoms": 0.667, "formation_energy_eV_per_atom": -0.367, "structure_is_from": "the Materials Project"}, {"formula": "AuI3", "space_group": "P2_1/c", "share_of_atoms": 0.222, "formation_energy_eV_per_atom": -0.049, "structure_is_by_analogy": true}, {"formula": "Au", "share_of_atoms": 0.111}], "energy_above_that_mixture_meV_per_atom": 81}, "notes_on_the_results": {"notes": ["Through its 4 I, Au shares edges with 2 Sb, and corners with 2 Sb. Through its 6 I, Sb shares edges with 2 Au and 2 Sb, and corners with 2 Au.", "The strongest bonds, judged by their lengths, form layers, and the shortest contact between those is I–I at 3.98 Å.", "No moments survive from a start with parallel spins.", "The band gap is indirect, from a point near k = (0.33, 0, −0.33) to the zone-boundary point k = (0.5, 0.5, 0). The least direct gap lies at a point near k = (0.32, 0.55, −0.13). Here k is in the reciprocal axes of the conventional cell."]}, "run_times": {"relaxation_and_ground_state": ["The learned potential PET-MAD, first guess at the structure, which DFT may not use (12 atoms): 12 s on 4 vCPUs (AMD EPYC).", "Our DFT code, r²SCAN+rVV10 single point (12 atoms, 3×3×3 k-mesh, spin-polarised): 13 s on 16 vCPUs (Intel Xeon).", "Our DFT code, r²SCAN+rVV10 single point (12 atoms, 12 k-points): 10 s on 4 vCPUs (Intel Xeon).", "Our DFT code, r²SCAN+rVV10 relaxation, 2 runs (12 atoms): 9 s (72 k-points, 2 steps) and 10 s (3×3×3 k-mesh, 9 steps) on 16 vCPUs.", "Our DFT code, r²SCAN+rVV10 single point with band energies, 3 runs (12 atoms, 24 k-points): from 8 s (bands at 40 k-points) to 33 s (bands at 65 k-points) on 16 vCPUs, summing to 51 s.", "Our DFT code, r²SCAN+rVV10+SOC single point with band energies, 2 runs (12 atoms, 12 k-points): 22 s (with a search for the band edges over many further k-points) and 26 s (bands at 15 k-points) on 16 vCPUs (Intel Xeon).", "Together these used 36 vCPU-minutes."]}}